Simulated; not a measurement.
{"material": "amorphous Nb₀.₇Ba₀.₃O₂.₀₅ on Ge", "family": "amorphous insulators on silicon, germanium and other cubic channels", "design": {"channel": "Ge", "host": "Nb", "guest": "Ba", "share": 0.3, "nitrogen": 0}, "what": "one cell of amorphous Nb₀.₇Ba₀.₃O₂.₀₅", "formula": "Ba10Nb22O65", "method": "Quenched from the melt with the learned potential PET-MAD, which also gave the vibrations, and relaxed with its cell in r²SCAN (our DFT code). The gap with vibrations is from one snapshot, so its difference from the gap at rest is noisy. A gap is at Γ. It passes over one filled level for every 20 anions, and up to as many empty ones that are spread over fewer than ten atoms. Our DFT code is version 0.2.0, and VASP is version 6.6.1, in our patched build r10. PET-MAD gives forces in two ways, as the gradient of its energy and by a quicker direct prediction, which needn't agree with it. This cell was quenched with the gradient, and the glasses in the method's own check against measurements with the direct forces. The optical permittivity is from r²SCAN in VASP.", "check_against_measurements": {"summary": "This method failed its check, against internal photoemission from one group on 12 channels and photoemission from seven groups on silicon. Between channels, a change in the insulator's conduction edge over the channel's valence edge was 0.68 eV off (root mean square), where 0.5 was allowed and predicting no change gives 0.70. A change of insulator was 0.69 eV off for electrons, against 0.64, and 0.87 for holes, against 0.92. Without silica, both were about twice as far off as predicting no change. Against internal photoemission, the conduction edges of insulators other than silica lay 0.5 eV too low on silicon, on average, and 0.5 eV too high on germanium. Barriers for holes were 0.7 eV too high on average, and Al₂O₃'s and HfO₂'s on silicon 0.9 to 2.3 eV too high. Nine of the alloy channels weren't compared, SiGe among them. The channel's gap, which the barrier for electrons subtracts, is unchecked, as are the density, the permittivity and the bonds.", "properties": {}}, "caveats": ["By our own rule, a cell is partly crystallised if its cations' strongest Bragg peak is over half a perfect crystal's. Glassy ones have 0.15 to 0.4 of it, and some lie between.", "The hybrid's gaps of these glasses can miss those of real films by about 2 eV either way. Silica's is 9.9 eV against a measured 8.9 (Afanas'ev and Stesmans, 2000)."], "quench_ps": 13.8, "partly_crystallised": false, "density_g_cm3": 4.123, "optical_permittivity_zz": 3.47, "gap_ev": {"r2scan": 3.882, "hse06": 4.928, "dielectric_dependent_pbe0": 6.043, "dielectric_dependent_pbe0_with_vibrations": 5.851}, "cations": {"Ba": {"anions_around": 6.0, "median_bond_angstrom": 2.702}, "Nb": {"anions_around": 5.0, "median_bond_angstrom": 1.908}}, "largest_force_left_ev_angstrom": 0.048, "structure_from_learned_potential": {"lattice_angstrom": [[12.177, 0.0, 0.0], [0.0, 12.177, 0.0], [0.0, 0.0, 12.177]], "sites_fractional": [["O", 0.5102, 0.4389, 0.1048], ["Ba", 0.0558, 0.9531, 0.9499], ["O", 0.551, 0.1354, 0.8331], ["O", 0.6929, 0.4286, 0.9136], ["Nb", 0.6183, 0.3058, 0.878], ["O", 0.2682, 0.4321, 0.9872], ["O", 0.6317, 0.4137, 0.5375], ["Nb", 0.4987, 0.308, 0.1844], ["O", 0.8192, 0.0338, 0.3556], ["O", 0.439, 0.3336, 0.3132], ["O", 0.6899, 0.7229, 0.9523], ["O", 0.27, 0.8394, 0.6583], ["O", 0.1371, 0.2667, 0.968], ["O", 0.4983, 0.9989, 0.6528], ["Ba", 0.7989, 0.4753, 0.7201], ["Nb", 0.2001, 0.9637, 0.7065], ["O", 0.7231, 0.8568, 0.4797], ["O", 0.142, 0.0287, 0.5579], ["Nb", 0.1503, 0.5253, 0.6705], ["O", 0.5181, 0.7293, 0.586], ["O", 0.3674, 0.6091, 0.0919], ["O", 0.7721, 0.8969, 0.0294], ["Nb", 0.6575, 0.7255, 0.5271], ["Nb", 0.7685, 0.0727, 0.0174], ["Nb", 0.6748, 0.2756, 0.5631], ["O", 0.9691, 0.8713, 0.2667], ["O", 0.8169, 0.4877, 0.3037], ["O", 0.8271, 0.3006, 0.5739], ["O", 0.2479, 0.9703, 0.8505], ["O", 0.7101, 0.1053, 0.6447], ["O", 0.1232, 0.6422, 0.7545], ["O", 0.0589, 0.2065, 0.4509], ["Nb", 0.7462, 0.8444, 0.874], ["Ba", 0.3358, 0.1654, 0.8959], ["O", 0.3614, 0.59, 0.3483], ["O", 0.8959, 0.6542, 0.1692], ["Nb", 0.7502, 0.1629, 0.2881], ["O", 0.8776, 0.7085, 0.3909], ["O", 0.4727, 0.3465, 0.9108], ["Nb", 0.0627, 0.3018, 0.8357], ["Nb", 0.2842, 0.6151, 0.2272], ["O", 0.1636, 0.3844, 0.7477], ["O", 0.7039, 0.2125, 0.979], ["O", 0.8624, 0.2516, 0.2633], ["O", 0.1989, 0.0636, 0.3074], ["Nb", 0.4458, 0.8721, 0.2277], ["O", 0.2942, 0.2237, 0.4988], ["O", 0.6572, 0.6359, 0.3998], ["O", 0.681, 0.2033, 0.4202], ["O", 0.19, 0.25, 0.194], ["Nb", 0.0179, 0.7419, 0.1989], ["Ba", 0.4311, 0.7653, 0.7786], ["Nb", 0.2783, 0.1148, 0.1828], ["O", 0.937, 0.3783, 0.8541], ["O", 0.5116, 0.2198, 0.5715], ["Nb", 0.4038, 0.1072, 0.5771], ["O", 0.056, 0.9287, 0.7342], ["Ba", 0.8125, 0.4088, 0.0945], ["Nb", 0.1615, 0.368, 0.099], ["O", 0.0693, 0.783, 0.0697], ["Ba", 0.9632, 0.3885, 0.4191], ["O", 0.6433, 0.265, 0.2056], ["Nb", 0.6867, 0.7707, 0.1112], ["Ba", 0.4164, 0.4199, 0.4995], ["O", 0.3526, 0.017, 0.4708], ["Nb", 0.1848, 0.1269, 0.451], ["Ba", 0.3368, 0.7725, 0.4741], ["O", 0.6583, 0.3094, 0.7316], ["Ba", 0.931, 0.0955, 0.6029], ["Nb", 0.6206, 0.0366, 0.7416], ["Nb", 0.8541, 0.8847, 0.3829], ["O", 0.0248, 0.4144, 0.1128], ["O", 0.2712, 0.5573, 0.5859], ["O", 0.2278, 0.4727, 0.2002], ["O", 0.1378, 0.6683, 0.2707], ["Nb", 0.4082, 0.494, 0.9887], ["O", 0.4062, 0.0198, 0.2173], ["O", 0.2231, 0.053, 0.0653], ["Nb", 0.7805, 0.6301, 0.2983], ["O", 0.8733, 0.8058, 0.8166], ["O", 0.7477, 0.8124, 0.2455], ["O", 0.5438, 0.828, 0.1101], ["O", 0.6291, 0.8709, 0.7706], ["Ba", 0.9704, 0.7465, 0.6368], ["O", 0.9092, 0.1007, 0.0236], ["O", 0.3011, 0.1066, 0.6918], ["O", 0.6828, 0.6263, 0.1602], ["O", 0.9441, 0.9046, 0.4969], ["O", 0.0385, 0.1716, 0.7701], ["O", 0.322, 0.7855, 0.2327], ["O", 0.7443, 0.0149, 0.8626], ["O", 0.713, 0.0679, 0.1613], ["O", 0.4369, 0.5776, 0.8724], ["O", 0.7527, 0.6671, 0.6273], ["O", 0.3973, 0.2105, 0.1136], ["O", 0.5068, 0.8453, 0.3553], ["O", 0.0224, 0.5206, 0.5865]]}, "structure_after_r2scan": {"lattice_angstrom": [[11.965, 0.024, 0.033], [0.024, 11.888, -0.056], [0.033, -0.056, 12.62]], "sites_fractional": [["O", 0.5133, 0.4323, 0.0998], ["Ba", 0.056, 0.9498, 0.9439], ["O", 0.5499, 0.1338, 0.8341], ["O", 0.693, 0.4316, 0.9137], ["Nb", 0.6164, 0.3062, 0.878], ["O", 0.2661, 0.444, 0.9844], ["O", 0.6378, 0.4197, 0.5501], ["Nb", 0.4924, 0.3045, 0.1817], ["O", 0.8147, 0.0345, 0.3618], ["O", 0.4214, 0.334, 0.3013], ["O", 0.6917, 0.7176, 0.9646], ["O", 0.2613, 0.8427, 0.6465], ["O", 0.1445, 0.2644, 0.9634], ["O", 0.4989, 0.9949, 0.6591], ["Ba", 0.8032, 0.4767, 0.7332], ["Nb", 0.1951, 0.9678, 0.7035], ["O", 0.724, 0.8481, 0.4802], ["O", 0.1433, 0.032, 0.5569], ["Nb", 0.152, 0.5212, 0.6685], ["O", 0.5143, 0.7253, 0.5822], ["O", 0.3726, 0.6126, 0.0963], ["O", 0.7836, 0.8958, 0.0305], ["Nb", 0.6568, 0.7163, 0.5277], ["Nb", 0.7721, 0.0742, 0.0198], ["Nb", 0.6804, 0.2778, 0.5716], ["O", 0.9683, 0.8768, 0.2674], ["O", 0.8188, 0.4859, 0.2893], ["O", 0.8348, 0.3014, 0.5925], ["O", 0.2525, 0.9571, 0.8406], ["O", 0.7138, 0.0989, 0.6533], ["O", 0.1331, 0.6438, 0.7492], ["O", 0.0612, 0.2146, 0.4553], ["Nb", 0.7453, 0.836, 0.8825], ["Ba", 0.3376, 0.1559, 0.8987], ["O", 0.3561, 0.5923, 0.3441], ["O", 0.8737, 0.6724, 0.157], ["Nb", 0.7546, 0.1672, 0.2912], ["O", 0.8805, 0.7035, 0.3755], ["O", 0.4686, 0.3495, 0.9075], ["Nb", 0.0667, 0.2892, 0.8358], ["Nb", 0.2833, 0.6196, 0.2242], ["O", 0.1588, 0.382, 0.7501], ["O", 0.6947, 0.2131, 0.9845], ["O", 0.8706, 0.251, 0.2598], ["O", 0.2026, 0.0714, 0.3117], ["Nb", 0.4493, 0.8799, 0.2264], ["O", 0.2986, 0.2273, 0.5059], ["O", 0.6546, 0.6238, 0.4034], ["O", 0.7038, 0.2233, 0.4261], ["O", 0.1772, 0.2489, 0.1803], ["Nb", 0.0088, 0.7452, 0.1943], ["Ba", 0.4163, 0.7681, 0.7718], ["Nb", 0.2702, 0.1151, 0.1806], ["O", 0.9309, 0.3528, 0.8529], ["O", 0.5196, 0.2167, 0.5683], ["Nb", 0.4072, 0.1062, 0.5814], ["O", 0.0492, 0.9279, 0.73], ["Ba", 0.8083, 0.4033, 0.0905], ["Nb", 0.16, 0.3738, 0.0894], ["O", 0.0667, 0.7873, 0.0725], ["Ba", 0.9449, 0.3915, 0.4298], ["O", 0.6372, 0.2604, 0.2177], ["Nb", 0.6968, 0.7734, 0.1183], ["Ba", 0.4233, 0.4244, 0.4852], ["O", 0.3579, 0.0162, 0.4757], ["Nb", 0.1884, 0.1313, 0.4531], ["Ba", 0.3375, 0.7819, 0.4662], ["O", 0.6566, 0.3097, 0.7358], ["Ba", 0.9347, 0.0946, 0.606], ["Nb", 0.6226, 0.0305, 0.7479], ["Nb", 0.8549, 0.8831, 0.3834], ["O", 0.0229, 0.4286, 0.0899], ["O", 0.2731, 0.5472, 0.5827], ["O", 0.2289, 0.4727, 0.1912], ["O", 0.1295, 0.6665, 0.2608], ["Nb", 0.411, 0.4996, 0.9894], ["O", 0.4092, 0.0315, 0.2212], ["O", 0.2215, 0.0383, 0.07], ["Nb", 0.7697, 0.6279, 0.2954], ["O", 0.8713, 0.7904, 0.8215], ["O", 0.7416, 0.8192, 0.2529], ["O", 0.5543, 0.8429, 0.1137], ["O", 0.6267, 0.8625, 0.781], ["Ba", 0.9683, 0.7464, 0.6384], ["O", 0.9137, 0.1106, 0.0139], ["O", 0.3027, 0.1091, 0.6932], ["O", 0.6674, 0.6284, 0.1693], ["O", 0.9471, 0.9005, 0.4936], ["O", 0.0627, 0.1516, 0.7726], ["O", 0.3216, 0.7917, 0.2312], ["O", 0.7416, 0.0102, 0.8708], ["O", 0.7293, 0.0705, 0.1626], ["O", 0.4414, 0.5881, 0.8806], ["O", 0.754, 0.6604, 0.6246], ["O", 0.3894, 0.2109, 0.1063], ["O", 0.5085, 0.8515, 0.3501], ["O", 0.0185, 0.5215, 0.5929]]}, "run_times": ["r²SCAN and HSE06 on the channel's crystal in our DFT code (8 atoms): 44 s on 16 vCPUs (Intel Xeon).", "melt and quench of the insulator on the channel with PET-MAD, 10 runs (226 atoms): 561 to 2,130 s each on 16 vCPUs (AMD EPYC, Intel Xeon).", "r²SCAN relaxation of the stack in our DFT code, 10 runs (226 atoms): 341 to 716 s each on 16 vCPUs (AMD EPYC, Intel Xeon).", "melt, quench and vibrations of the glass with PET-MAD, on its energy's gradient, 6 runs (97 atoms): 2,370 to 2,499 s each on 4 vCPUs (AMD EPYC).", "r²SCAN relaxation of the glass in our DFT code, 6 runs (97 atoms): 139 to 455 s each on 16 vCPUs (AMD EPYC).", "levels of the glass in our DFT code, once with HSE06 and twice with dielectric-dependent PBE0, 6 runs (97 atoms): 249 to 489 s each on 16 vCPUs (AMD EPYC)."]}